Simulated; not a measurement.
{"formula": "CoPt", "space_group": "Pmma", "property": "electric field gradients and quadrupole couplings", "method": {"name": "r²SCAN", "program": "dft", "known_error": "These runs use the DFT code's usual PAW data, as the ground state did."}, "notes": ["The gradients are for atoms at rest. Vzz is the tensor's principal value of largest size. A coupling is the size of eQVzz/h, for the isotope's tabulated quadrupole moment Q (Stone, IAEA, INDC(NDS)-0833, 2021).", "Spin–orbit coupling is left out, which can move the gradients at and beside Pt. In our tests it moved some heavy elements' by next to nothing, and Bi's in Bi₂Se₃ by over half.", "We haven't compared a gradient at Pt with measurement, so the known error doesn't cover it.", "The gradients are those of the magnetic state, whose order, uneven filling of the orbitals or slight distortion can give a site a gradient or an asymmetry that the structure's symmetry forbids. Where it makes a site's atoms differ, the largest is given. An NQR line leaves out the hyperfine field of that order, which would split it.", "The remaining notes are on the crystal's structure and ground state.", "r²SCAN puts the magnetic metals Cr, Fe and Co too low in energy beside many of their compounds, so one that has been made can seem unstable, most of all where that element is among its competing phases.", "r²SCAN can give a metal moments that are too large, or that the real one lacks, and can choose the wrong order."], "caution": "Some of these results are doubtful; see the notes after them.", "structure": {"cell": {"a": 4.288, "b": 2.686, "c": 4.639}, "sites": [["Co", "2e", 0.25, 0, 0.1611], ["Pt", "2f", 0.25, 0.5, 0.6788]], "relaxed_in": "r²SCAN", "starting_structure": "a calculated one from the Open Quantum Materials Database"}, "values": {"sites": {"Co": {"Vzz_1e21_V_per_m2": 0.23, "asymmetry": 0.57, "isotope": "59Co", "quadrupole_coupling_size_MHz": 2.38, "highest_NQR_line_MHz": 0.492}, "Pt": {"Vzz_1e21_V_per_m2": -4.12, "asymmetry": 0.94, "Vzz_axis": "along b (towards a neighbouring Pt)"}}}, "ground_state": {"method": "r²SCAN", "program": "dft", "energy_above_hull_meV_per_atom": 4, "magnetic_order": "ferromagnetic"}, "notes_on_the_results": {"notes": ["By Löwdin's projections in the DFT code, Pt's d orbitals hold 9.04 electrons, and dxy + dx²−y² − (dxz + dyz)/2 − dz² is +0.04, with z along the axis of Vzz. These counts move charge from anions to cations, so they compare only between sites with like neighbours, and to about 0.03 electron. A positive imbalance makes Vzz more positive, but uneven p orbitals, which aren't counted, often outweigh it.", "The gradient at Pt is what is left of large parts that cancel.", "At Co, a coarser mesh of k-points may change the gradient by up to a quarter, or by 0.04 × 10²¹ V/m² where it is small.", "Where the asymmetry is near 1, Vzz's sign and axis say little."]}, "run_times": {"this_property": ["r²SCAN single point with electric field gradients (4 atoms, 18,360 k-points, spin-polarised): 2.7 min on 16 vCPUs (Intel Xeon).", "r²SCAN single point with electric field gradients on a coarser k-mesh as a check (4 atoms, 7,280 k-points, spin-polarised): 38 s on 16 vCPUs (Intel Xeon).", "r²SCAN single point (4 atoms, 3,740 k-points, spin-polarised): 37 s on 16 vCPUs (AMD EPYC).", "Together these used 64 vCPU-minutes."]}}